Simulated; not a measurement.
{"formula": "Sr6Sn2Ge", "space_group": "P-62m", "property": "optical response and colour of a metal", "method": {"name": "r²SCAN", "program": "dft", "known_error": "In our tests on 21 metals, its reflectance near 633 nm missed the measured one by 4 percentage points in the median, but by 19 to 28 in copper, TiN and AuAl₂, and in an earlier test by 38 in VN."}, "notes": ["The spectrum is that of independent particles, without local fields or spin–orbit coupling. The free electrons' damping isn't calculated, but taken as 0.1 eV. The transitions between bands are smeared by 0.1 eV, and their lifetimes, which would smooth peaks and dips, are left out.", "A reflectance is a flat surface's at normal incidence, and the colour is that of its mirror reflection in daylight. They and ε are means over polarisations. The film is free-standing and has that mean ε, and the sunlight is AM1.5G. The sphere is far smaller than the wavelength, and a value for a range is a mean over photon energy. The dip is the lowest clear local minimum from 390 to 750 nm, and its place is only rough."], "caution": "Some of these results are doubtful; see the notes after them.", "structure": {"cell": {"a": 8.745, "c": 5.015}, "sites": [["Sr", "3f", 0.249, 0, 0], ["Sr", "3g", 0.5862, 0, 0.5], ["Sn", "2c", "1/3", "2/3", 0], ["Ge", "1b", 0, 0, 0.5]], "relaxed_in": "r²SCAN", "starting_structure": "a calculated one from the Alexandria database"}, "values": {"unscreened_plasma_energy_of_free_electrons_eV": null, "polarisation_of_plasmon_and_onset": "none, as they are those of the mean ε", "lowest_plasmon_eV": null, "interband_onset_eV": null, "reflectance_percent": {"450 nm": 38, "550 nm": 53, "633 nm": 52, "650 nm": 53}, "permittivity_at_633_nm": {"ε1": 3.0, "ε2": 21}, "dip_in_reflectance": {"wavelength_nm": 410, "reflectance_percent": 37}, "interband_ε2": {"0.5 eV": 4.6, "0.75 eV": 2.8, "1 eV": 3.4, "1.25 eV": 7.7, "1.5 eV": 13, "2 eV": 20, "3 eV": 8.7, "5 eV": 4.6}, "colour_CIELAB": {"L*": 77, "a*": -5, "b*": 12, "C*": 13}, "sunlight_absorbed_by_an_opaque_piece_percent": 55, "daylight_through_a_10_nm_film_percent": 27, "width_of_hyperbolic_range_eV": 0.0, "absorption_of_a_small_sphere_in_water_um2_per_um3": {"400 to 700 nm": 19, "700 to 1350 nm": 2.2}, "mean_interband_ε2_from_800_to_2500_nm": 6.0}, "ground_state": {"method": "r²SCAN", "program": "dft", "energy_above_hull_meV_per_atom": 39, "magnetic_order": "none"}, "notes_on_the_results": {"notes": ["In this method it is a semimetal, whose few free carriers depend on how the Fermi level is smeared. Their plasma energy comes out about 0.5 eV (0.1 across c and 0.8 along c), which is too rough to count as a value, and the plasmon gets none either.", "Up to 8 eV, the mean ε₂ of the transitions between bands has local peaks of 27 at 1.8 eV and 12 at 3.3 eV. It is already over 1 at 0.3 eV, the lowest energy that is looked at, so no onset is given.", "At 633 nm, by axis, ε is −0.63 + 25i across c and 10 + 13i along c. Depending on the polarisation, it reflects 57% across c and 41% along c, a contrast of 16 points.", "Between 0.5 and 5 eV, a small sphere of it in water absorbs with its most prominent peak at 4.13 eV, where its cross-section for each volume is 98 μm² per μm³ and ε is −2.4 + 3.5i for the polarisation that absorbs most. The sphere's plasmon needs ε₁ near −3.5 and a small ε₂.", "From 1.93 eV to 2.82 eV, ε₁ is negative for one polarisation and positive for another, and that is the widest of several such stretches. But to count as hyperbolic it has to be larger in size than ε₂ in both, and no such range is 0.05 eV wide. Within that stretch it comes nearest at 2.29 eV, where ε is −4.5 + 15i across c and 5.6 + 18i along c.", "The remaining notes are on the crystal's structure and ground state.", "The ground state's bands, in r²SCAN, touch or overlap only slightly, and that functional can close a real gap."]}, "run_times": {"this_property": ["r²SCAN single point with independent-particle optics (9 atoms, 225 k-points, 169 bands, k·p interpolation between the k-points): 2.0 min on 4 vCPUs (AMD EPYC)."]}}